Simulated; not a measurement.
{"formula": "SrAgF5", "space_group": "C2/c", "property": "band gap and magnetic moments under pressure", "method": {"name": "r²SCAN, from cells of slightly less and more volume with the shape and atoms relaxed, at 0 K", "program": "dft", "known_error": "In our tests of r²SCAN on nine mostly stiff crystals without moments, the gap's dE/d ln V was on average 1.0 eV from the measured one and its dE/dP 7 meV per GPa, though a soft crystal's error per GPa can be many times that, and those tests say nothing of a magnet's slopes."}, "notes": ["The remaining notes are on the crystal's structure and ground state.", "r²SCAN can choose the wrong magnetic order, or give one to a crystal that really has none."], "caution": "Some of these results are doubtful; see the notes after them.", "values": {"gap_slope_with_pressure_meV_per_GPa": null, "gap_slope_with_log_volume_eV": null, "least_direct_gap_slope_with_log_volume_eV": null, "log_moment_slope_with_log_volume": null, "hydrostatic_bulk_modulus_GPa": null}, "structure": {"cell": {"a": 9.648, "b": 6.857, "c": 8.151, "beta": 115.01}, "sites": [["Ag", "4a", 0, 0, 0], ["Sr", "4e", 0, 0.4555, 0.25], ["F", "4e", 0, 0.0664, 0.25], ["F", "8f", 0.0107, 0.3012, 0.9775], ["F", "8f", 0.2305, 0.0226, 0.6176]], "relaxed_in": "r²SCAN", "starting_structure": "a calculated one from the Alexandria database"}, "ground_state": {"method": "r²SCAN", "program": "dft", "energy_above_hull_meV_per_atom": 72, "band_gap_eV": 0.42, "magnetic_order": "antiferromagnetic"}, "notes_on_the_results": {"notes": ["Under pressure the structure rearranges, with atoms moving by up to 0.24 Å, so the numbers that follow may be far off, and don't count as results. With 2% less and more volume (steps of 0.02 in ln V), and the shape and atoms relaxed, in the same magnetic order, the pressure changes by +0.66 and −1.20 GPa, which is a bulk modulus of 46.4 GPa. Each 1% of volume changes a by 0.30%, b by 0.43% and c by 0.22%, and the angles too. The r²SCAN gap changes by +8 meV when squeezed and by +11 meV when stretched. Those make no single slope. The squeezed side alone gives a dE/d ln V of −0.42 eV and the stretched side 0.56, and neither counts as a result. The least direct gap changes by +8 meV when squeezed and by +11 meV when stretched. Those make no single slope. The squeezed side alone gives a dE/d ln V of −0.42 eV and the stretched side 0.56, and neither counts as a result. The integral of the spin density's size, which is 0.24 μB per atom, changes by +0.02% when squeezed and by +0.18% when stretched, so d ln m/d ln V is 0.04.", "Its elastic constants didn't settle whether the structure is mechanically stable, and these results are for it with its symmetry kept.", "The remaining notes are on the crystal's structure and ground state.", "Against the structure on which the magnetic orders were first compared, the lowest one's relaxation strains the crystal by up to 1.3% and shifts atoms by up to 0.04 Å.", "Without a U, the gap in r²SCAN of a compound with moments on an open d shell can be several times too narrow."]}, "run_times": {"this_property": ["r²SCAN relaxation in a fixed cell, 11 runs (28 atoms, 100 k-points, spin-polarised): from 72 s (2 steps) to 3.9 min (8 steps) on 16 vCPUs (AMD EPYC), summing to 23 min.", "r²SCAN single point with band energies, 3 runs (28 atoms, 100 k-points, bands at 41 k-points, spin-polarised): 43 to 52 s each on 16 vCPUs (AMD EPYC), summing to 2.4 min.", "Together these used 6.7 vCPU-hours."]}}